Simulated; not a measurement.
{"defect": "Ge in place of Si", "place": "5.3 Å into the amorphous SiO₂ from interface 1, Si₃N₄ under SiO₂", "stack": "SiO₂ on Si₃N₄", "series": ["Ge on the Si site of amorphous SiO₂ in a stack of SiO₂ on Si₃N₄, by its depth at interface 1, Si₃N₄ under SiO₂"], "model": "The clean cell has 264 atoms and is 11.3 × 11.3 Å in the plane. It repeats 14 Å of amorphous Si₃N₄ and 12 Å of amorphous SiO₂, with no vacuum. The two glasses are one small, fully bonded network, of about 2.8 g/cm³ in the nitride and 2.3 in the oxide. 7% of the nitride's atoms are H, which its band edges and permittivity leave out. The cell is one of 48 networks that were annealed by switching bonds under a model of springs, with 11 H atoms on chosen sorts of site. The learned potential PET-MAD relaxed the lowest, and r²SCAN chose among eight for a low energy, a clean gap and a usual density. The cell was aged until 47 anneals and pushes with PET-MAD proposed nothing that r²SCAN put 0.01 eV lower. r²SCAN then relaxed its atoms and its period. A real interface has many local structures, and this is only one.", "method": "Plane-wave PAW DFT in our DFT code, with waves that fade out about a cutoff of 510 eV and end at 561, the one k-point (¼, ¼, ¼) and 0.01 eV of Gaussian smearing. The meta-GGA r²SCAN and the screened hybrid HSE06 each relaxed all the atoms, at a fixed lattice. The learned potential PET-MAD, which knows no charge, relaxed 48 starts near this site and proposed 12 forms. Rough neutral single points, and then the relaxed states' orbitals, suggested which charges could be stable with the Fermi level between about -1.6 and 5.1 eV on HSE06's scale below. No charge past ±4 was tried, nor past ±2 in a cell that differs from the clean one only by an O atom or an added H. r²SCAN relaxed the likeliest forms, and some that were built by rule, with the charge 0, −1 or −2. In each charge that it held, it also relaxed any new form among the lowest two that another learned potential found from those forms and 32 or more distortions. That search had two rounds, whose starts and forms are counted together, repeats included. The second had more and other distortions, and handed up to twice as many forms to r²SCAN. HSE06 relaxed the lowest of them and further starts, with the charge 0, −1 or −2. Each charge's lowest state was then solved again, in every functional, with a free spin and a search for lower electronic states. A charge counts only if it stays at the defect. Its periodic images are removed by this study's own solution of Komsa and Pasquarello's model, with a Gaussian charge and a fitted dipole between layers of calculated permittivity, lined up at the far atoms. As a check, HSE06 relaxed each state again in a cell of twice the area, without that search. A layer's band edges are calculated apart, in the same functional on a k-mesh, and lined up by the potential at its inner atoms. They are the bulk material's, and lack a thin layer's confinement, though a monolayer's are those of the lone sheet. A crystal's have r²SCAN's shift from spin–orbit coupling, which nothing else has, and a glass's lie in the tails of its bands. No energy has vibrations or temperature.", "known_errors": "Against 10 measured levels of dangling bonds at Si and SiC under SiO₂, HSE06 was 0.58 eV off on average (28% of the gap). That failed our check, as it did no better between like cases than predicting no change. On Si its +1/0 levels were on average 0.31 eV too low (28%), and its 0/−1 levels 0.13 eV too high (12%). On SiC those of a C adatom over a second-layer C, which may not be the measured centre, were 2.01 eV too high (62%). Against 46 measured levels of main-group defects in bulk crystals, placed in the middle of such stacks' channels, HSE06 gave a value for 43, and was 0.13 eV off on average (7% of the gap). That missed our marks, but beat predicting no change between like cases. Against 24 measured levels of transition metals placed likewise, HSE06 was 0.18 eV off on average (13% of the gap). That passed our check. Against 9 measured levels in insulators, which are less surely assigned, HSE06 gave a value for 7, and was 0.54 eV off on average (8% of the insulator's calculated gap), mostly too low. That missed our marks, but beat predicting no change between like cases. Against 36 measured valence offsets at insulators, HSE06 was 0.73 eV off on average (36% of their size), mostly too low. That missed our marks, but beat predicting no change between like cases. HSE06's isotropic hyperfine couplings were a median of 22% from 9 measured ones. That missed our marks, but beat predicting no change between like cases. This stack's HSE06 barrier for holes from amorphous Si₃N₄ into amorphous SiO₂, as a mean over its interfaces, is 0.28 eV (11%) under one laboratory's measurement. At the nitride's K centre (a dangling bond on Si with three N behind it), HSE06 had the neutral's spin on that Si, as measured, at 6 of 6 sites, and the measured negative U at 2 of 6 sites (with no value at 1). The mean of its two levels was 1.22 eV too low (27% of the gap). This is no independent check. A 4×4 k-mesh moved r²SCAN's formation energies of seven defects by up to 0.03 eV (about 1%) in a stack on Si that is 12 Å wide, and a Si vacancy's by 0.18 eV (about 5%) in one of 11 Å. The search for forms had one round unless the method says two, and it can miss a lower one, above all in a glass. After one round, a harder search put some charge over 0.1 eV lower in r²SCAN in 18 of 70 random defects, by 0.55 eV on average (19% of those formation energies) and up to 1.3. After two, a third round did so in 8 of 50 others, by 0.47 eV on average (23% of those formation energies) and up to 1.0. A state with fewer than two unpaired electrons had our DFT code's light search for lower electronic states, and its standard one lowered none of 180 such states. In 139 defects, VASP's r²SCAN levels on the same structures differed by 0.02 eV on average (0.8% of the first layer's HSE06 gap).", "notes": ["A cell of twice the area moves HSE06's energy of charge −2 by +0.15 eV, so the values aren't converged to better than that.", "The defect may have further levels in its own layer's wider gap, since a charge whose orbital lies in the bands of amorphous Si₃N₄ can't be kept on it here."], "conventions": "Edges, levels and orbitals count from each functional's own valence edge of amorphous Si₃N₄, where that layer comes nearest to the defect. A formation energy has the Fermi level there, and exchanges atoms with Ge and Si. A solid element has its r²SCAN structure, a dense k-mesh, and no spin unless it's Cr, Mn, Fe, Co or Ni. Atoms keep their numbers in the clean stack. The near atoms' places count from the defect's centre, with z across the layers. Each is at its periodic image nearest that, so a bond may cross the cell's edge. An IAO charge is an atom's charge in our DFT code's intrinsic atomic orbitals. A distortion includes any shift of whole layers against each other, which so small a cell can exaggerate.", "the_site_in_the_clean_stack_in_HSE06": {"atoms": [{"atom": "Si164", "bonds_angstrom": ["O 1.613", "O 1.616", "O 1.619", "O 1.622"], "bond_angles_degrees": [102.1, 103.4, 107.7, 111.1, 115.3, 117.7], "iao_charge": 1.83}]}, "band_edges_eV": {"HSE06": {"amorphous Si₃N₄": {"valence": 0.0, "conduction": 4.44}, "amorphous SiO₂": {"valence": -2.39, "conduction": 5.08}}, "HISS": {"amorphous Si₃N₄": {"valence": 0.0, "conduction": 5.27}, "amorphous SiO₂": {"valence": -2.6, "conduction": 5.94}}, "TASK": {"amorphous Si₃N₄": {"valence": 0.0, "conduction": 4.51}, "amorphous SiO₂": {"valence": -2.33, "conduction": 6.17}}, "r²SCAN": {"amorphous Si₃N₄": {"valence": 0.0, "conduction": 3.55}, "amorphous SiO₂": {"valence": -2.16, "conduction": 4.2}}}, "lowest held charges as the Fermi level rises through the gap of amorphous Si₃N₄": {"HSE06": ["0", "−2"], "HISS": ["0", "−2"], "TASK": ["0", "−2"], "r²SCAN": ["0", "−2"]}, "charge_transition_levels": [{"charges": "0/−1", "eV": {"HSE06": 4.23, "HISS": 4.89, "TASK": 3.92, "r²SCAN": 3.43}, "against amorphous Si₃N₄": {"in the gap": ["HSE06", "HISS", "TASK", "r²SCAN"]}, "in_HSE06": {"both_charges_can_be_the_lowest": false, "mass_weighted_distortion_angstrom_root_u": 6.1, "from the edges of amorphous Si₃N₄, eV": {"over_valence": 4.23, "under_conduction": 0.22}, "from the edges of amorphous SiO₂, eV": {"over_valence": 6.62, "under_conduction": 0.85}, "at the fixed atoms of charge −1": {"vertical_level_eV": 1.59, "relaxation_energy_eV": 2.63}, "eV in a cell of twice the area": 4.22}}, {"charges": "0/−2", "eV": {"HSE06": 3.76, "HISS": 4.41, "TASK": 3.37, "r²SCAN": 3.04}, "against amorphous Si₃N₄": {"in the gap": ["HSE06", "HISS", "TASK", "r²SCAN"]}, "in_HSE06": {"both_charges_can_be_the_lowest": true, "mass_weighted_distortion_angstrom_root_u": 10.8, "note": "The two charges differ in their bonds, so the distortion and any relaxation energy include that rebonding, which may have a barrier.", "from the edges of amorphous Si₃N₄, eV": {"over_valence": 3.76, "under_conduction": 0.69}, "from the edges of amorphous SiO₂, eV": {"over_valence": 6.15, "under_conduction": 1.33}, "eV in a cell of twice the area": 3.83}}, {"charges": "−1/−2", "eV": {"HSE06": 3.29, "HISS": 3.94, "TASK": 2.82, "r²SCAN": 2.64}, "against amorphous Si₃N₄": {"in the gap": ["HSE06", "HISS", "TASK", "r²SCAN"]}, "in_HSE06": {"both_charges_can_be_the_lowest": false, "mass_weighted_distortion_angstrom_root_u": 7.5, "note": "The two charges differ in their bonds, so the distortion and any relaxation energy include that rebonding, which may have a barrier.", "from the edges of amorphous Si₃N₄, eV": {"over_valence": 3.29, "under_conduction": 1.16}, "from the edges of amorphous SiO₂, eV": {"over_valence": 5.68, "under_conduction": 1.8}, "at the fixed atoms of charge −2": {"vertical_level_eV": 1.03, "relaxation_energy_eV": 2.26}, "eV in a cell of twice the area": 3.45}}], "U = E(q+1) + E(q−1) − 2E(q), in eV, by q": {"−1": {"HSE06": -0.94, "HISS": -0.96, "TASK": -1.1, "r²SCAN": -0.79}}, "charge_states": [{"charge": "0", "formation_energy_eV": {"HSE06": 3.71, "HISS": 3.92, "r²SCAN": 3.8}, "in_HSE06": {"net_spin_moment_mu_B": 0, "atoms": [{"atom": "Ge265", "bonds_angstrom": {"O244": 1.73, "O193": 1.734, "O219": 1.735, "O253": 1.742}, "bond_angles_degrees": [99.8, 101.4, 107.9, 112.5, 116.1, 119.8], "iao_charge": 1.7}], "new_bonds_angstrom": {"O193–Ge265": 1.73, "O219–Ge265": 1.74, "O244–Ge265": 1.73, "O253–Ge265": 1.74}, "largest_move_of_a_host_atom_angstrom": {"within 5 Å": 0.18, "beyond": 0.07}, "included_correction_for_periodic_images_eV": 0.0, "near_atoms_angstrom": {"Ge265": [0.0, 0.0, 0.0], "O244": [0.19, 0.52, 1.64], "O193": [-1.7, -0.1, -0.33], "O219": [0.86, 1.27, -0.82], "O253": [0.54, -1.59, -0.47], "Si100": [-2.19, -0.75, -1.74], "Si160": [-0.66, 1.64, 2.43], "Si154": [2.05, -2.17, -0.53], "Si167": [1.99, 2.34, -0.36], "O226": [2.95, -0.87, -0.4], "O194": [-1.43, 0.25, -2.82], "O195": [-1.94, 2.19, 1.62], "O217": [-1.88, -2.37, -1.66], "O236": [1.91, 3.0, 1.1], "O259": [3.46, 1.66, -0.49], "O239": [2.24, -3.08, 0.81], "O223": [-1.16, 0.85, 3.72]}}, "change of HSE06's formation energy in a cell of twice the area, eV": 0.0}, {"charge": "−1", "formation_energy_eV": {"HSE06": 7.94, "HISS": 8.81, "r²SCAN": 7.23}, "in_HSE06": {"net_spin_moment_mu_B": 1, "atoms": [{"atom": "Ge265", "bonds_angstrom": {"O193": 1.809, "O219": 1.822, "O244": 1.85, "O253": 1.966}, "bond_angles_degrees": [86.9, 95.9, 98.5, 101.6, 102.9, 159.0], "iao_charge": 1.22}], "new_bonds_angstrom": {"O193–Ge265": 1.81, "O219–Ge265": 1.82, "O244–Ge265": 1.85, "O253–Ge265": 1.97}, "largest_move_of_a_host_atom_angstrom": {"within 5 Å": 0.74, "beyond": 0.15}, "hirshfeld_spins": {"Ge265": 0.5, "O253": 0.19, "O244": 0.12}, "hyperfine_couplings_MHz": [{"atom": "Ge265", "isotope": "Ge-73", "isotropic": -796.2, "principal_values": [-825.7, -783.3, -779.7]}, {"atom": "O244", "isotope": "O-17", "isotropic": -192.9, "principal_values": [-226.2, -176.5, -176.1]}, {"atom": "O253", "isotope": "O-17", "isotropic": -110.4, "principal_values": [-176.5, -77.8, -77.0]}, {"atom": "O193", "isotope": "O-17", "isotropic": -49.7, "principal_values": [-63.5, -43.0, -42.6]}], "localised_orbitals": [{"eV": 2.71, "spin": "up", "filling": 1.0, "share_on_the_near_atoms": 0.96, "largest_shares": {"Ge265": 0.47, "O253": 0.19, "O244": 0.13}}, {"eV": 5.14, "spin": "down", "filling": 0.0, "share_on_the_near_atoms": 0.85, "largest_shares": {"Ge265": 0.4, "O253": 0.16, "O244": 0.11}}], "included_correction_for_periodic_images_eV": 0.22, "near_atoms_angstrom": {"Ge265": [0.18, -0.32, 0.22], "O219": [0.87, 1.07, -0.73], "O193": [-1.58, -0.22, -0.21], "O244": [0.29, 0.78, 1.71], "O253": [0.62, -1.77, -1.02], "Si100": [-2.13, -0.74, -1.62], "Si167": [1.91, 2.21, -0.31], "Si160": [-0.68, 1.75, 2.46], "O194": [-1.46, 0.29, -2.75], "Si154": [2.08, -2.28, -0.68], "O226": [3.02, -1.0, -0.44], "O195": [-2.03, 2.23, 1.69], "O217": [-1.93, -2.38, -1.7], "O236": [1.84, 3.05, 1.08], "O259": [3.42, 1.6, -0.39], "O239": [2.2, -3.12, 0.73], "O223": [-1.18, 0.95, 3.76]}}, "change of HSE06's formation energy in a cell of twice the area, eV": 0.0, "higher_forms_without_the_electronic_search": {"r²SCAN": [{"eV_higher": 0.5, "net_spin_moment_mu_B": 1, "new_bonds_angstrom": {"O193–Ge265": 1.94, "O219–Ge265": 1.86, "O244–Ge265": 1.81, "O253–Ge265": 1.84}}, {"eV_higher": 0.91, "net_spin_moment_mu_B": 1, "new_bonds_angstrom": {"Si146–O253": 1.87, "O193–Ge265": 1.78, "O219–Ge265": 1.77, "O244–Ge265": 1.77}}]}}, {"charge": "−2", "formation_energy_eV": {"HSE06": 11.22, "HISS": 12.75, "r²SCAN": 9.87}, "in_HSE06": {"net_spin_moment_mu_B": 0, "atoms": [{"atom": "Ge265", "bonds_angstrom": {"O244": 1.85, "O219": 1.892, "O193": 1.909}, "bond_angles_degrees": [86.1, 94.9, 97.8], "iao_charge": 0.83}], "new_bonds_angstrom": {"Si146–O253": 1.79, "O193–Ge265": 1.91, "O219–Ge265": 1.89, "O244–Ge265": 1.85}, "largest_move_of_a_host_atom_angstrom": {"within 5 Å": 2.08, "beyond": 0.15}, "localised_orbitals": [{"eV": 2.11, "spin": "both", "filling": 1.0, "share_on_the_near_atoms": 0.96, "largest_shares": {"Ge265": 0.52, "O193": 0.14, "O219": 0.09}}], "included_correction_for_periodic_images_eV": 0.61, "near_atoms_angstrom": {"Ge265": [0.17, -0.34, 0.19], "O219": [0.74, 1.23, -0.7], "O193": [-1.68, -0.08, -0.19], "O244": [0.25, 0.66, 1.75], "Si100": [-2.18, -0.67, -1.57], "Si167": [1.86, 2.27, -0.32], "Si160": [-0.68, 1.69, 2.46], "O226": [2.92, -0.97, -0.47], "O194": [-1.51, 0.31, -2.75], "O217": [-1.86, -2.31, -1.6], "O253": [1.28, -2.55, -1.96], "O195": [-2.04, 2.22, 1.74], "Si154": [2.44, -2.48, -0.86], "O236": [1.87, 3.05, 1.11], "O259": [3.36, 1.61, -0.43], "O239": [2.29, -3.19, 0.62], "O223": [-1.18, 0.93, 3.79]}}, "change of HSE06's formation energy in a cell of twice the area, eV": 0.15, "higher_forms_without_the_electronic_search": {"r²SCAN": [{"eV_higher": 0.63, "net_spin_moment_mu_B": 0, "new_bonds_angstrom": {"Si167–O244": 1.78, "O193–Ge265": 1.91, "O219–Ge265": 1.88, "O253–Ge265": 2.0}}, {"eV_higher": 0.97, "net_spin_moment_mu_B": 0, "new_bonds_angstrom": {"Si146–O253": 1.8, "O193–Ge265": 1.86, "O219–Ge265": 1.85, "O244–Ge265": 1.89}}]}}], "to_add_to_HSE06's_formation_energies_eV": {"with Si from amorphous SiO₂ that is in equilibrium with the element O": -8.58}, "agreement_of_the_functionals": {"formation_energies_of_one_sign": "3 of 3"}, "run_times": ["r²SCAN relaxation in our DFT code (264 atoms): 37 s on 16 vCPUs (AMD EPYC).", "search of the defect's forms with the learned potential PET-MAD, 2 runs (264 atoms): 157 to 343 s each on 16 vCPUs (AMD EPYC).", "r²SCAN single point with a search for lower states in our DFT code (264 atoms): 89 s on 16 vCPUs (AMD EPYC).", "r²SCAN rough single points on the proposed forms in our DFT code, 2 runs (264 atoms): 53 to 90 s each on 16 vCPUs (AMD EPYC 9755).", "r²SCAN relaxation in our DFT code, 15 runs (264 atoms): 11 to 25 s each on one H100.", "relaxations with a learned potential, and not DFT, 6 runs (264 atoms): 7 to 15 s each on one shared H100.", "r²SCAN single point with a search for lower states in our DFT code, 3 runs (264 atoms): 11 to 14 s each on one H100.", "HSE06 relaxation in our DFT code (264 atoms): 22 s on one H200.", "HSE06 single point with a search for lower states in our DFT code (264 atoms): 29 s on one H200.", "HSE06 relaxation in our DFT code, 6 runs (264 to 528 atoms): 15 to 60 s each on one H100.", "HSE06 single point with a search for lower states in our DFT code, 5 runs (264 atoms): 30 to 69 s each on one H100.", "HISS single point with a search for lower states in our DFT code, 3 runs (264 atoms): 46 to 52 s each on one H100.", "HISS single point with a search for lower states in our DFT code (264 atoms): 62 s on one H200.", "TASK single point with a search for lower states in our DFT code, 3 runs (264 atoms): 11 to 15 s each on one H100.", "TASK single point with a search for lower states in our DFT code (264 atoms): 92 s on 16 vCPUs (AMD EPYC).", "HSE06 relaxation in our DFT code (528 atoms): 490 s on 60 vCPUs (Intel Xeon)."]}